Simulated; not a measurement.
{"title": "Ta dissolved in Nb₄N₃", "series": ["Guests in Nb₄N₃, between the sites", "Guests in Nb₄N₃, on the Nb site", "Ta in conducting nitrides, between the sites", "Ta in conducting nitrides, on a metal's site"], "method": "Plane-wave PAW DFT in our DFT code, in a neutral periodic cell of the ideal crystal, of fixed size, at 0 K, with no zero-point energy or spin–orbit coupling. The learned potential PET-OMat-S 1.0 proposed starting structures, and gives none of the values. r²SCAN relaxed them with quicker settings: a 2×2×2 k-mesh, a smearing of 0.2 eV, coarser grids, larger cores for a host's late metals, and plane waves that fade out around 390 eV. r²SCAN's energies are single points at those structures, on a 6×6×6 mesh (interpolated from a coarser one) with that cutoff at 510 eV and a search for lower electronic and magnetic states, and are extrapolated from a smearing of 0.1 eV to none. PBEsol, RPBE and optB86b-vdW gave single points on the coarse mesh, with spin only where r²SCAN has moments and with those structures stretched to each one's own lattice, and take r²SCAN's correction for the mesh. Tantalum has 13 valence electrons.", "definitions": "A solution energy is that of putting one guest atom in the crystal, and is positive where that costs energy. The guest comes from body-centred cubic Ta. A removed host atom goes to a reservoir at either of two limits. Each is where the host meets that pure element (body-centred cubic Nb; N₂ gas) or, if that comes first, where the other element's vacancies cost nothing. Each method has its own limits, which are named as in r²SCAN. These are outer bounds, which ignore antisites, the host's other compounds and any that the guest would form. A relaxation volume is by how much the defect would swell the crystal at a fixed shape (which the bulk modulus also assumes), from the cell's pressure. The strain energy is roughly what that swelling would take off the solution energy, and hasn't been taken off. A route's highest saddle includes the making of any vacancy, and so is its activation energy in equilibrium, along its easiest direction. Routes and sites that aren't listed aren't compared, and may be lower.", "known_errors": "These solution energies haven't been checked against measurements. Interstitials' barriers in compounds haven't been checked against measurements. In compounds, activation energies were on average 51% off the measured ones, and 9 of 10 were too high. That misses our mark for the values. In tests, a final mesh 1.6 times as dense moved 9 solution energies by 0.03 eV on average (0.9% of their size, and 0.06 eV at most). Cells of twice the size moved 15 solution energies by 0.05 eV on average (1.4% of their size, and 0.19 eV at most). VASP in our DFT code's place moved 9 solution energies by 0.01 eV on average (0.3% of their size, and 0.03 eV at most).", "host": {"name": "Nb₄N₃", "structure": "Nb₄N₃ type, which is rock salt with ordered vacancies on a quarter of the nitrogen sites", "space_group": "I4/mmm (139)", "r²SCAN lattice constants, Å": [4.396, 4.396, 8.615], "r²SCAN bulk modulus, GPa": 299, "supercell": "112 sites, at least 12.31 Å from their images", "formation energy, eV per atom": {"r²SCAN": -1.13, "PBEsol": -1.17, "RPBE": -0.84, "optB86b-vdW": -1.16}, "r²SCAN mean Bader charges, e": {"Nb": 1.36, "N": -1.82}, "r²SCAN chemical potentials, in eV from the pure elements'": {"Nb-rich (where N vacancies cost nothing)": {"Nb": -0.1, "N": -2.51}, "N-rich (where Nb vacancies cost nothing)": {"Nb": -1.73, "N": -0.34}}}, "sites": {"on the Nb site": {"solution energy, eV": {"against pure Nb": {"r²SCAN": 0.06, "PBEsol": 0.08, "RPBE": 0.09, "optB86b-vdW": 0.08}, "Nb-rich (where N vacancies cost nothing)": {"r²SCAN": -0.03, "PBEsol": 0.07, "RPBE": 0.02, "optB86b-vdW": 0.06}, "N-rich (where Nb vacancies cost nothing)": {"r²SCAN": -1.66, "PBEsol": -1.97, "RPBE": -1.36, "optB86b-vdW": -1.95}}, "agreement": "r²SCAN, PBEsol, RPBE and optB86b-vdW put its value against pure Nb from 0.06 to 0.09 eV, a spread of 50% of r²SCAN's value.", "in r²SCAN": {"guest's nearest atoms' distances, Å": {"N": [2.13, 2.13, 2.18, 2.18]}, "guest's Bader charge, e": 1.3, "guest's Bader volume, Å³": 14.1, "guest's moment, μB": 0.0, "relaxation volume, Å³": -0.3, "those distances in the perfect crystal, Å": {"N": [2.15, 2.15, 2.2, 2.2]}, "guest's distance from the site, Å": 0.0, "largest move of a host atom, Å": 0.02, "strain energy of the fixed cell, eV": 0.0, "atoms around the guest (x y z from it, Å)": "N 0.00 0.00 2.13; N 0.00 0.00 -2.13; N 2.18 0.00 0.00; N -2.18 0.00 0.00; Nb 0.00 2.20 2.07; Nb 0.00 -2.20 2.07; Nb 0.00 2.20 -2.08; Nb 0.00 -2.20 -2.08; Nb 2.19 -2.20 0.00; Nb -2.19 2.20 0.00; Nb -2.19 -2.20 0.00; Nb 2.19 2.20 0.00; Nb 2.21 0.00 2.24; Nb -2.21 0.00 2.24; Nb 2.20 0.00 -2.24; Nb -2.21 0.00 -2.24", "each Wyckoff site's energy over the lowest, with the quicker settings, eV": [["4c", 0.0], ["4e", 0.05]]}}, "added, as an interstitial": {"solution energy, eV": {"r²SCAN": 7.74, "PBEsol": 7.6, "RPBE": 7.39, "optB86b-vdW": 7.46}, "agreement": "r²SCAN, PBEsol, RPBE and optB86b-vdW put it from 7.39 to 7.74 eV, a spread of 5% of r²SCAN's value.", "in r²SCAN": {"form": "The guest is on a site of Nb, 0.07 Å from its centre. An atom of Nb (2.8 Å from the guest) lies off the sites, 2.26 Å from an atom of N.", "guest's nearest atoms' distances, Å": {"N": [2.12, 2.15, 2.2, 2.2]}, "guest's Bader charge, e": 1.34, "guest's Bader volume, Å³": 13.7, "guest's moment, μB": 0.0, "relaxation volume, Å³": 20.2, "atoms around the guest (x y z from it, Å)": "N 0.03 -0.03 -2.12; N 0.22 -0.05 2.14; N 0.04 -2.20 0.00; N 0.13 2.20 -0.01; Nb -2.72 0.51 0.55; Nb -2.20 0.01 -2.11; Nb 2.27 -0.04 -2.06; Nb -2.18 -2.18 0.01; Nb 2.31 -0.04 2.07; Nb 0.09 2.16 -2.25; Nb -1.78 -0.37 2.55; Nb 0.04 2.18 2.27; Nb 2.27 2.18 -0.01; Nb 0.05 -2.25 -2.22; Nb 2.26 -2.24 -0.01; Nb 0.11 -2.30 2.22; Nb -1.95 2.61 -0.23", "strain energy of the fixed cell, eV": 0.29}}}, "compared": {"Nb-rich (where N vacancies cost nothing)": {"lowest of these sites": {"r²SCAN": "Nb site", "PBEsol": "Nb site", "RPBE": "Nb site", "optB86b-vdW": "Nb site"}, "each route's highest saddle over the guest on its lowest site, eV": {"as an interstitial": {"r²SCAN": 8.98, "PBEsol": 8.59, "RPBE": 8.45, "optB86b-vdW": 8.45}, "by Nb vacancies": {"r²SCAN": 5.15, "PBEsol": 5.57, "RPBE": 4.61, "optB86b-vdW": 5.35}}, "lowest of these routes": {"r²SCAN": "by Nb vacancies", "PBEsol": "by Nb vacancies", "RPBE": "by Nb vacancies", "optB86b-vdW": "by Nb vacancies"}}, "N-rich (where Nb vacancies cost nothing)": {"lowest of these sites": {"r²SCAN": "Nb site", "PBEsol": "Nb site", "RPBE": "Nb site", "optB86b-vdW": "Nb site"}, "each route's highest saddle over the guest on its lowest site, or in a pair with a vacancy where that lies lower, eV": {"as an interstitial": {"r²SCAN": 10.68, "PBEsol": 10.62, "RPBE": 9.9, "optB86b-vdW": 10.5}, "by Nb vacancies": {"r²SCAN": 3.6, "PBEsol": 3.54, "RPBE": 3.31, "optB86b-vdW": 3.38}}, "such a pair's depth under the lowest site, with its vacancy paid for and with no clusters, eV": {"on Nb sites": {"r²SCAN": 0.07, "PBEsol": -0.08, "RPBE": 0.08, "optB86b-vdW": 0.04}}, "lowest of these routes": {"r²SCAN": "by Nb vacancies", "PBEsol": "by Nb vacancies", "RPBE": "by Nb vacancies", "optB86b-vdW": "by Nb vacancies"}}}, "run_times": ["r²SCAN relaxation of the perfect supercell, in our DFT code (112 atoms): 61 s on 16 vCPUs (AMD EPYC).", "r²SCAN single points at the full cutoff, on the fine mesh with a search for lower electronic states, and on the coarse mesh, in our DFT code (112 atoms): 877 s on 16 vCPUs (AMD EPYC).", "single points in PBEsol, RPBE, optB86b-vdW, in our DFT code (112 atoms): 143 s on 8 vCPUs (AMD EPYC).", "relaxations of a reference crystal or molecule in each functional, in our DFT code, 8 runs (1 to 7 atoms): 5 to 106 s each on 8 vCPUs (AMD EPYC).", "a search for single sites' forms with the learned potential PET-OMat-S 1.0, which only proposes structures (112 atoms): 147 s on 4 vCPUs (AMD EPYC).", "r²SCAN relaxations of one site, in our DFT code (112 atoms): 420 s on 8 vCPUs (AMD EPYC 9755).", "r²SCAN single points at the full cutoff, on the fine mesh with a search for lower electronic states, and on the coarse mesh, in our DFT code, 9 runs (112 to 113 atoms): 39 to 49 s each on one H100.", "single points in PBEsol, RPBE, optB86b-vdW, in our DFT code, 2 runs (112 to 113 atoms): 13 to 40 s each on one H100.", "a search for forms and paths with the learned potential PET-OMat-S 1.0, which only proposes structures, 2 runs (113 atoms): 1,479 to 2,798 s each on 8 vCPUs (AMD EPYC).", "a stretch of the search for the lowest path, which is many r²SCAN relaxations and elastic bands, in our DFT code (113 atoms): 1,271 s on one H100."]}